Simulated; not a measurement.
{"formula": "La5AuIn4", "space_group": "P4/mmm", "property": "orbital make-up of the electronic states", "method": {"name": "r²SCAN, with Löwdin's projections of the states", "program": "our DFT code", "known_error": "In our tests on 61 crystals, our DFT code and VASP agreed within 0.05 eV on a centre and 1 point on a share nine times in ten, but another choice of orbitals often changes a share by 10 to 60% of itself, and typically moves a centre by 0.1 eV, or by 0.3 for an early metal's d and 0.7 for a metal's p."}, "notes": ["Our DFT code projects the states on free atoms' orbitals, made orthogonal by Löwdin's method, and our own script averages over energy, so counts and shares are approximate.", "A shell's centre is the mean energy of the middle 80% of its filled states, over all its element's atoms, and its marks are the means around their 10% and 90% points. Its count includes its share of the bonds, so a formally empty shell has one too.", "Energies are from the Fermi level, and states are counted down to −12 eV, or −17 for La 5d, In 5s and In 5p. A shell may have gaps between its marks, so its centre is a mean and needn't be a level. Weight in a distant band can pull a mark far out, and the centre too.", "Densities of states are of both spins, and are converged to about 5%, except beside narrow peaks and in dips. Those at the Fermi level are averaged over about 0.1 eV, so beside a steep edge they take in its tail.", "The rest of the states lies in shells that aren't named, such as most elements' outer s, or in no orbital, as between the atoms. Most metals' empty p shells aren't projected on, so their neighbours' counts and shares take in part of that weight.", "The d shell of La is wide enough to take in part of the neighbours' states, so its weight in the filled states and at the Fermi level can be too high.", "The f shell of La is empty in the free atom, so its count is mixed in from other states, and its weight in the filled states and at the Fermi level depends much on the projection.", "These states are calculated without spin–orbit coupling, which would split Au 5d and In 5p."], "caution": "The crystal's structure or ground state is in some doubt; see the notes after the results.", "structure": {"cell": {"a": 3.749, "c": 21.404}, "sites": [["La", "1a", 0, 0, 0], ["La", "2g", 0, 0, 0.2059], ["La", "2g", 0, 0, 0.4116], ["Au", "1d", 0.5, 0.5, 0.5], ["In", "2h", 0.5, 0.5, 0.1029], ["In", "2h", 0.5, 0.5, 0.309]], "relaxed_in": "r²SCAN", "starting_structure": "a calculated one from the Alexandria database"}, "values": {"filled_shells": {"La 5d": {"electrons_per_atom": 2.2, "centre_eV": -1.85, "lower_mark_eV": -5.2, "upper_mark_eV": -0.3}, "La 4f": {"electrons_per_atom": 0.1, "centre_eV": -1.2, "lower_mark_eV": -4.5, "upper_mark_eV": -0.2}, "Au 5d": {"electrons_per_atom": 9.6, "centre_eV": -4.85, "lower_mark_eV": -5.3, "upper_mark_eV": -4.3}, "In 5s": {"electrons_per_atom": 1.2, "centre_eV": -5.29, "lower_mark_eV": -6.3, "upper_mark_eV": -3.4}, "In 5p": {"electrons_per_atom": 2.0, "centre_eV": -1.41, "lower_mark_eV": -3.8, "upper_mark_eV": -0.4}}, "states_at_the_fermi_level_per_eV_per_atom": 0.73, "mean_states_per_eV_per_atom_in_ranges_from_the_fermi_level": {"−1.5 to 0 eV": 0.78, "−0.3 to 0 eV": 0.7, "0 to 0.3 eV": 0.75, "0 to 1.5 eV": 1.1}, "shares_at_the_fermi_level_percent": {"La 5d": 65, "In 5p": 19, "La 4f": 7, "In 5s": 2, "Au 5d": 2, "the rest": 6}, "states_at_the_fermi_level_per_eV_per_atom_of_its_element": {"La 5d": 0.95, "La 4f": 0.095, "Au 5d": 0.13, "In 5s": 0.034, "In 5p": 0.35}}, "ground_state": {"method": "r²SCAN", "program": "our DFT code", "energy_above_hull_meV_per_atom": 34, "magnetic_order": "ferrimagnetic", "kind_of_order_is_decided_in_this_method": false}, "notes_on_the_results": {"notes": ["Within 1.5 eV of the Fermi level the density of states, per eV and atom and averaged over about 0.1 eV, is highest (2.07) at the upper end of that range. Within 1.5 eV of the Fermi level it is lowest (0.65) at −1.20 eV.", "The remaining notes are on the crystal's structure and ground state.", "The magnetic order is undecided, since the lowest states are too close to rank with confidence. DFT often gives a metal weak moments that the real one lacks, so this one's may not be real."]}, "run_times": {"this_property": ["Our DFT code, r²SCAN single point with density of states (10 atoms, 300 k-points, 972-point k-mesh for the density of states, spin-polarised): 66 s on 16 vCPUs (AMD EPYC)."]}}